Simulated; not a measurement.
{"formula": "Hf9Mo4Si", "space_group": "P6_3/mmc", "property": "Bader charges", "method": {"name": "r²SCAN, with Bader's analysis of the density", "program": "our DFT code", "known_error": "In our tests on over 100 crystals, our DFT code's and VASP's mean charges of an element differed by 0.01 e in the median, and by about 0.3 e at most, in perchlorates, where our DFT code's match a calculation with all the electrons."}, "notes": ["Sites are numbered by element in the order of the structure's list, and are given only where an element's atoms differ by 0.05 e or more.", "A Bader charge is not an oxidation state: in a salt it's usually smaller, and in an alloy it also counts how the atoms share the space.", "Our own script averages the atoms' charges, and gives any maximum of the density on a bond between two like atoms of a non-metal or metalloid to those atoms.", "Electrons between the atoms, as in an electride, count as an atom's unless the density has a maximum there.", "The values leave out spin–orbit coupling."], "values": {"mean_charges_e": {"Hf": 0.86, "Mo": -1.36, "Si": -2.27}, "charges_of_unlike_sites_e": {"Hf1": 0.68, "Hf2": 0.95, "Mo1": -0.77, "Mo2": -1.55}, "mean_basin_volumes_Å3": {"Hf": 18.3, "Mo": 22.4, "Si": 25.0}}, "structure": {"cell": {"a": 8.631, "c": 8.659}, "sites": [["Hf", "6h", 0.5379, 0.0758, 0.25], ["Hf", "12k", 0.1976, 0.3952, 0.045], ["Mo", "2a", 0, 0, 0], ["Mo", "6h", 0.8905, 0.781, 0.25], ["Si", "2c", "1/3", "2/3", 0.25]], "relaxed_in": "r²SCAN", "starting_structure": "a calculated one from the Materials Project"}, "ground_state": {"method": "r²SCAN", "program": "our DFT code", "energy_above_hull_meV_per_atom": 9, "magnetic_order": "none"}, "run_times": {"this_property": ["Our DFT code, r²SCAN single point with Bader charges (28 atoms, 6×6×6 k-mesh): 68 s on 16 vCPUs (AMD EPYC)."]}}